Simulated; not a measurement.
{"formula": "Ni2P", "space_group": "P-62m", "property": "Bader charges", "method": {"name": "r²SCAN, with Bader's analysis of the density", "program": "our DFT code", "known_error": "In our tests on over 100 crystals, our DFT code's and VASP's mean charges of an element differed by 0.01 e in the median, and by about 0.3 e at most, in perchlorates, where our DFT code's match a calculation with all the electrons."}, "notes": ["Sites are numbered by element in the order of the structure's list, and are given only where an element's atoms differ by 0.05 e or more.", "A Bader charge is not an oxidation state: in a salt it's usually smaller, and in an alloy it also counts how the atoms share the space.", "Our own script averages the atoms' charges, and gives any maximum of the density on a bond between two like atoms of a non-metal or metalloid to those atoms.", "Electrons between the atoms, as in an electride, count as an atom's unless the density has a maximum there.", "The remaining notes are on the crystal's structure and ground state.", "A real form can lie above another if it is made at high pressure or temperature. DFT can also misrank two forms, as r²SCAN puts rutile above anatase, and hcp Co above bcc."], "values": {"mean_charges_e": {"Ni": 0.23, "P": -0.46}, "charges_of_unlike_sites_e": {"Ni1": 0.33, "Ni2": 0.13}, "mean_basin_volumes_Å3": {"Ni": 9.8, "P": 13.0}}, "structure": {"cell": {"a": 5.81, "c": 3.352}, "sites": [["Ni", "3f", 0.4008, 0, 0], ["Ni", "3g", 0.7411, 0, 0.5], ["P", "1a", 0, 0, 0], ["P", "2d", "1/3", "2/3", 0.5]], "relaxed_in": "r²SCAN", "starting_structure": "a measured one from the Crystallography Open Database"}, "ground_state": {"method": "r²SCAN", "program": "our DFT code", "energy_above_hull_meV_per_atom": 33, "magnetic_order": "none"}, "notes_on_the_results": {"notes": ["The remaining notes are on the crystal's structure and ground state.", "The crystal lies 33 meV per atom above another structure of this formula, one from Alexandria in space group Fm-3m."]}, "run_times": {"this_property": ["Our DFT code, r²SCAN single point with Bader charges (9 atoms, 1,215 k-points): 26 s on 4 vCPUs (AMD EPYC)."]}}